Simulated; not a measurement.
{"formula": "CaSeO4", "space_group": "I4_1/a", "property": "point defect", "of": {"defect": "Ca vacancy"}, "method": {"name": "r²SCAN supercell at one k-point, searched from several starting structures in PBEsol, corrected for its size, and set against HSE06's band edges", "program": "VASP 6.6.1, with our DFT code for the band edges and the permittivity, and pydefect 0.10.1 for the correction", "known_error": "This sort of defect wasn't checked systematically, but donors' levels deeper than 0.1 eV were 0.4 eV from measured ones on average, and anion vacancies' 0.6 eV, and localised holes were up to 0.8 eV too deep; formation energies were 0.5 eV off for Schottky and Frenkel pairs, nearly all in halides, and a like calculation of neutral oxygen vacancies was 0.8 eV off."}, "notes": ["Charges from +4 to −2 were calculated, in a supercell of 60 atoms whose images lie 9.9 Å apart. There, at one mean-value k-point, away from Γ, VASP relaxed 47 defect structures with PBEsol, and then, with r²SCAN, the best at each charge that the defect held. A relaxation stops, often at its first step in the second functional, once it is predicted to gain under 4 meV more in the first or 8 meV in the second, and that gain is counted. One that runs out of steps may have up to 50 meV left. The size correction (after Kumagai and Oba) uses a static permittivity of 8.7 to 10.1 by axis.", "The remaining notes are on the crystal's structure and ground state.", "The gap in r²SCAN is typically 20 to 30% too narrow, by our tests."], "caution": "Some of these results are doubtful; see the notes after them.", "structure": {"origin_choice": 2, "cell": {"a": 5.055, "c": 11.631}, "sites": [["Ca", "4a", 0, 0.25, 0.125], ["Se", "4b", 0, 0.25, 0.625], ["O", "16f", 0.1319, 0.009, 0.7014]], "relaxed_in": "r²SCAN", "starting_structure": "a calculated one from the Materials Project"}, "values": {"host_band_gap_eV": 5.78, "stable_charges": [1, -1, -2], "further_charges_may_be_stable": true, "transition_levels": [{"charges": "+1/-1", "above_valence_band_eV": null, "below_conduction_band_eV": null}, {"charges": "-1/-2", "above_valence_band_eV": 2.0, "below_conduction_band_eV": 3.78, "kind": "hole localised at the defect"}], "formation_energy_with_fermi_level_at_valence_band_top_eV": {"+1": 3.5, "0": 4.72, "-1": 5.94, "-2": 7.94}, "formation_energy_with_fermi_level_in_mid_gap_eV": 2.16, "growth_for_these_energies": {"chemical_potentials_from_elements_at_0_K_eV": {"Ca": -7.0}, "in_equilibrium_with": ["solid CaSeO₃ from the Materials Project", "solid Ca₂(Se₂O₅)(SeO₃) from the Materials Project"]}, "opposite_growth": {"chemical_potentials_from_elements_at_0_K_eV": {"Ca": -5.74}, "in_equilibrium_with": ["solid CaSeO₃ from the Materials Project", "solid CaO from the Materials Project"], "adds_to_formation_energy_eV": 1.26}, "unpaired_electrons": {"+1": 1, "-1": 1, "-2": 0}, "capture_of_a_carrier": {"charge_before": -1, "captures": "electron", "zero_phonon_line_eV": 3.78, "relaxation_energy_eV": 1.36, "mean_phonon_energy_meV": 61, "huang_rhys_factor": 22.2, "classical_barrier_to_nonradiative_capture_eV": 1.08, "emission_peak_if_radiative_eV": 2.42, "emission_width_at_300_K_eV": 0.75}}, "ground_state": {"method": "r²SCAN", "program": "our DFT code", "energy_above_hull_meV_per_atom": 0, "magnetic_order": "none"}, "notes_on_the_results": {"notes": ["Aligned by the mean electrostatic potential, HSE06's valence-band top lies 0.84 eV below r²SCAN's, and its conduction-band bottom 0.50 eV above r²SCAN's, whose gap is 4.44 eV with the supercell's settings. Unless it is said below, a deep level stays put while those edges move, so its depth changes by that edge's shift.", "The level (+1/−1) isn't settled, since if the localised hole comes out too deep, it comes out too near the valence band. The crossing (+1/−2) doesn't depend on that, and lies 1.48 eV above the valence-band top. At the level (−1/−2) the hole is localised on a single O (one with 1 Ca and 1 Se neighbours). Its energy is taken from the orbital that it empties, in the distorted cell with that orbital filled, since r²SCAN would spread it out, and moves with the valence-band top from r²SCAN to HSE06.", "At a charge of −2, its 8 nearest O (at first 2.44 to 2.50 Å away) move about 0.1 Å outwards. At a charge of +1, with one unpaired electron and 87% of the atoms' spin on two O, one O atom nearby moves 2.0 Å towards the site, and then has 1 O at 1.28 Å. At a charge of +3, with one unpaired electron and 75% of the atoms' spin on two O, one O atom nearby moves 1.9 Å towards the site, and then has 1 O at 1.19 Å, while one other O atom moves 1.2 Å towards the site. At a charge of −1 the defect has the localised hole. 69% of its orbital is on one O, with 22% in all on two more O nearby. The first O's bond to Se, of 1.63 Å, lengthens by 0.08 Å, and its bond to Ca, of 2.37 Å, lengthens by 0.28 Å.", "At a charge of 0 it or the atoms near it can rearrange, but the best such structure that was found misses being stable by 0.00 eV where it comes nearest: one O atom nearby moves 1.1 Å, and then has 1 O at 1.45 Å.", "By these energies the crystal can't form from O₂ at 1000 K and 1 bar (−1.10 eV for O), so the growth that needs the least of that gas is taken, whether or not it is the best.", "At a charge of −1 the defect can capture an electron from the conduction-band bottom, which frees 3.78 eV. The atoms then move, by 3.0 amu^½ Å in mass-weighted distance, and give 1.36 eV to phonons, so the emission peaks at 2.42 eV. Of that relaxation, 0.38 eV is the correction for the cell's size, mostly for the ions' polarisation beyond it. The motion and its forces are only those within the cell. By the forces that set off that motion, the phonons' mean energy is 61 meV, and so the Huang–Rhys factor is 22. That makes the band 0.68 eV wide at half its height in the cold, and 0.75 eV at 300 K. The two states' parabolas cross 1.1 eV up, which is the classical barrier to capture without light. Any error in HSE06's gap passes into these energies. Stiff modes rule the phonons' mean energy, so the Huang–Rhys factor is a lower bound. The electron is taken from its band's edge, though by this method it first traps itself in this crystal, by 1.21 eV, which would lower the zero-phonon line by as much. In our tests in GaN, this method's emission peaks were 0.15 to 0.9 eV too low.", "At a charge of +4 at least one starting structure didn't settle, or rearranged the whole cell, and is left out. At a charge of 0 or above, the vacancy's holes can bond the anions around it in many ways. So further starting structures brought those anions together, or moved one towards the empty site. The most promising new structures, if any, were also relaxed in r²SCAN, and count where it finds them clearly lower. A still lower one isn't ruled out.", "These further numbers aren't settled. A state at a charge of +2 isn't counted, since this method can't put a further, loosely held hole on the same footing as the trapped first one. If it is counted, then by r²SCAN's own states, at +4, +3, +2, +1, 0, −1 and −2, without the trapped one, the metastable (+3/+2) lies 1.71 eV above the valence-band top.", "At a charge of +3, but for the move of the valence-band top to HSE06's, holes are bound hardly more deeply than in the perfect crystal, if at all, and may lie on the host. So that charge isn't counted. By this method a hole also traps itself in the perfect crystal, by 0.82 eV, so no more than the rest of its depth binds it to the defect. Whether a charge more positive than +1 is stable isn't known, since that turns on an energy that this method can't give.", "These numbers aren't settled, and are only for information. With the Fermi level at the valence-band top, the formation energy came out at 1.61 eV at a charge of +4 and 1.05 eV at +3. Counted from the valence-band top, the runs put the level (+3/+1) at 1.22 eV and the level (+1/−1) at 1.23 eV.", "With the Fermi level less than 1.81 eV below the conduction-band bottom its energy is below zero, so it would form until it had pushed the Fermi level back.", "Only the nearest neighbours are listed, so longer bonds may be left out. HSE06 often makes so wide a gap too narrow, by a few tenths of an eV or, in the widest, by over 2 eV, so levels may lie further from one edge or both than is given, and one just inside the true gap may be missed. The edges' error also passes into the formation energies of charged states, and of those with a shallow or localised carrier.", "Another form of this crystal is 1 meV per atom lower, so this one may be unstable to a distortion that this supercell can't hold."]}, "run_times": {"this_property": ["Our DFT code, r²SCAN single point (12 atoms, 75 k-points): 6 s on 4 vCPUs (AMD EPYC).", "Our DFT code, HSE06 single point with band energies (12 atoms, 32 k-points, bands at 1 k-point): 21 s on 16 vCPUs (AMD EPYC).", "Our DFT code, r²SCAN single point with band energies (12 atoms, 128 k-points, bands at 4 k-points): 9 s on 4 vCPUs (AMD EPYC).", "Our DFT code, r²SCAN DFPT Γ-point phonons, permittivity and Born charges with their ground state (12 atoms, 75 k-points, further k-points of its own for the field's response): 24 s on 16 vCPUs (Intel Xeon).", "pydefect, finite-size charge corrections, 51 runs: 2 to 4 s each on 4 vCPUs, summing to 1.8 min.", "Its runs, timed or not, include those on the perfect crystal, and any on an element, but not those behind its hull of competing phases."]}}